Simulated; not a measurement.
{"formula": "Ti8PdSi2Bi4", "space_group": "I-42m", "property": "Bader charges", "method": {"name": "r²SCAN, with Bader's analysis of the density", "program": "our DFT code", "known_error": "In our tests on over 100 crystals, our DFT code's and VASP's mean charges of an element differed by 0.01 e in the median, and by about 0.3 e at most, in perchlorates, where our DFT code's match a calculation with all the electrons."}, "notes": ["A Bader charge is not an oxidation state: in a salt it's usually smaller, and in an alloy it also counts how the atoms share the space.", "Our own script averages the atoms' charges, and gives any maximum of the density on a bond between two like atoms of a non-metal or metalloid to those atoms.", "Electrons between the atoms, as in an electride, count as an atom's unless the density has a maximum there.", "The values leave out spin–orbit coupling."], "caution": "The crystal's structure or ground state is in some doubt; see the notes after the results.", "values": {"mean_charges_e": {"Ti": 1.06, "Pd": -0.56, "Si": -1.76, "Bi": -1.11}, "mean_basin_volumes_Å3": {"Ti": 12.4, "Pd": 22.0, "Si": 19.7, "Bi": 30.1}}, "structure": {"cell": {"a": 10.573, "c": 5.028}, "sites": [["Ti", "16j", 0.0758, 0.3, 0.2434], ["Pd", "2a", 0, 0, 0], ["Si", "4c", 0, 0.5, 0], ["Bi", "8i", 0.1526, 0.1526, 0.718]], "relaxed_in": "r²SCAN", "starting_structure": "a calculated one, made by putting other elements into a structure from the Materials Project or the Crystallography Open Database and relaxing it with the learned potential PET-OMat"}, "ground_state": {"method": "r²SCAN", "program": "our DFT code", "energy_above_hull_meV_per_atom": 38, "magnetic_order": "antiferromagnetic"}, "notes_on_the_results": {"notes": ["The remaining notes are on the crystal's structure and ground state.", "DFT often gives a metal weak moments that the real one lacks, so this one's may not be real."]}, "run_times": {"this_property": ["Our DFT code, r²SCAN single point with Bader charges (30 atoms, 160 k-points, spin-polarised): 2.1 min on 16 vCPUs (AMD EPYC)."]}}